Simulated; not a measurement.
{"formula": "Ti2O3", "space_group": "P-1", "property": "the elastic constants, and the bulk, shear and Young's moduli", "method": {"name": "small strains, starting from the crystal as relaxed in r²SCAN+U (U = 1.4 eV on Ti)", "program": "our DFT code", "run_in": "r²SCAN+U", "as_run": ["Our DFT code strained the relaxed crystal, in r²SCAN+U."], "by_quantity": ["bulk modulus: r²SCAN+U, Hill's mean", "elastic constant C₁₁, elastic constant C₁₂, elastic constant C₁₃, elastic constant C₃₃, elastic constant C₄₄, elastic constant C₆₆: r²SCAN+U; in the listed cell's axes, as a mean over any domains of the calculated C2/c structure"], "in_general": "The cell is strained slightly along each independent direction, its atoms are relaxed, and the elastic constants are read from the stresses, in the ground state's own method and magnetic order. The moduli are Hill's means for a dense polycrystal at 0 K. They say how a perfect crystal gives at first, and nothing of when it yields or breaks. Our DFT code, VASP or ABINIT gives the forces and stresses, and our own scripts fit the constants to them. Outside our DFT code they also relax the atoms, and they correct VASP's stress for its cutoff."}, "notes": ["Our DFT code strained the relaxed crystal, in r²SCAN+U."], "values": {"bulk_modulus_in_GPa": 180, "shear_modulus_in_GPa": 72, "Young's_modulus_in_GPa": 191}, "structure": {"cell": {"a": 5.15, "b": 5.218, "c": 5.5, "alpha": 118.08, "beta": 90.31, "gamma": 119.2}, "sites": [["Ti", "2i", 0.1432, 0.2901, 0.4471], ["Ti", "2i", 0.3527, 0.7088, 0.056], ["O", "2i", 0.0566, 0.7962, 0.2407], ["O", "2i", 0.2419, 0.8115, 0.7491], ["O", "2i", 0.4601, 0.5027, 0.2542]], "relaxed_in": "r²SCAN+U (U = 1.4 eV on Ti)", "starting_structure": "a measured one from the Crystallography Open Database"}, "notes_on_the_results": {"notes": ["Elastic constants in GPa (atoms relaxed under strains of about 1%, x along a and y in the plane of a and b): C₁₁ = 337, C₁₂ = 163, C₁₃ = 154, C₂₂ = 246, C₂₃ = 124, C₃₃ = 218, C₄₄ = 76.9, C₅₅ = 92.0, C₆₆ = 88.8, C₁₄ = −5.9, C₁₅ = 12.8, C₁₆ = 12.4, C₂₄ = −6.0, C₂₅ = −8.8, C₂₆ = −0.4, C₃₄ = 0.0, C₃₅ = −11.2, C₃₆ = −14.0, C₄₅ = −6.3, C₄₆ = 0.9, C₅₆ = −5.5.", "A polycrystal, by Hill's mean: bulk modulus 180 GPa, shear modulus 72.3 GPa, Young's modulus 191 GPa, Poisson's ratio 0.32."]}, "run_times": {"this_calculation": ["Our DFT code, r²SCAN+U relaxation in a fixed cell for the elastic constants, 13 runs (20 atoms, 256 k-points, spin-polarised): from 81 s (1 step) to 9.7 min (6 steps) on 16 vCPUs, summing to 69 min."]}}